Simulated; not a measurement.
{"formula": "Zn(OH)2", "space_group": "P2_12_12_1", "property": "vacancy", "of": {"defect": "O vacancy", "site": ["O", "4a", 0.1155, 0.6176, 0.5789], "charge": 0}, "method": {"name": "r²SCAN supercell, relaxed in a fixed cell", "program": "dft", "known_error": "In 25 pure metals the vacancy's energy was 0.3 eV from the measured one on average and up to 1.1 eV off, and O's in twelve oxides 0.8 eV and up to 1.9; no alloy or metallic compound was checked, and of magnetic compounds only two oxides, whose O vacancies were 0.3 and 0.9 eV too high."}, "notes": ["It is in a supercell of 120 atoms that repeats every 11.0 Å.", "In the compound the chemical potential of O is at most its element's, and wherever it is lower, the vacancy costs less by as much.", "Only the neutral defect was calculated, though in a crystal with a gap a charged one may cost less.", "An element's sites are numbered in the order in which the structure lists them.", "The remaining notes are on the crystal's structure and ground state.", "The gap in r²SCAN is typically 20 to 30% too narrow, by our tests."], "values": {"formation_energy_with_its_atom_put_in_its_element_eV": 3.66, "the_same_with_no_atom_moved_eV": 5.63, "element_as": "O₂ molecules", "change_of_net_moment_muB": 0.0}, "structure": {"cell": {"a": 4.834, "b": 5.075, "c": 8.533}, "sites": [["Zn", "4a", 0.0717, 0.1471, 0.1238], ["O", "4a", 0.1155, 0.6176, 0.5789], ["O", "4a", 0.1759, 0.8175, 0.2238], ["H", "4a", 0.0325, 0.1391, 0.8427], ["H", "4a", 0.2487, 0.68, 0.1537]], "relaxed_in": "r²SCAN", "starting_structure": "a measured one, of the deuterated compound, from the Crystallography Open Database"}, "ground_state": {"method": "r²SCAN", "program": "dft", "energy_above_hull_meV_per_atom": 0, "magnetic_order": "none"}, "notes_on_the_results": {"notes": ["Of the sites that DFT relaxed, the cheapest is O1.", "Relaxing moves the nearest atom, H, by 0.71 Å inwards. That counts only the distance from the site, and the whole move is up to 1.22 Å. The distances that shorten by 0.4 Å or more, to under 3.6 Å, are 2 H–Zn from 2.45 to 1.69 Å, 1 H–O from 3.92 to 2.86 Å, 1 H–O from 3.94 to 2.97 Å, 1 H–O from 3.58 to 3.06 Å, 1 H–O from 3.70 to 3.16 Å, 1 H–H from 3.78 to 2.71 Å and 1 more, which may include new bonds.", "The crystal's gap in r²SCAN is 3.43 eV, and the vacancy leaves no level deep in it, and no free electrons or holes. Its filled levels lie in the valence band or near it, so any electrons that it frees lie that low, which doesn't rule out a deep donor.", "A learned potential (PET-OMat) gave DFT its first guesses, and found no other low minimum by pushing the atoms around this vacancy. From the undistorted crystal, DFT reached the same energy. Also relaxed: O2, 0.01 eV higher (its largest move is H's 1.21 Å and its shortest new contact is H–Zn at 1.67 Å)."]}, "run_times": {"this_property": ["The learned potential PET-OMat, relaxations of a supercell with a vacancy (119 atoms, 2 defect positions): 4.2 min on 16 vCPUs (AMD EPYC).", "r²SCAN relaxation in a fixed cell, 5 runs (9 k-points): from 42 s (119 atoms, 5 steps) to 57 s (119 atoms, 10 steps) on 16 vCPUs (AMD EPYC), summing to 4.0 min.", "r²SCAN single point, 12 runs (119 atoms): from 25 s (9 k-points) to 58 s (9 k-points, spin-polarised) on 16 vCPUs (AMD EPYC), summing to 8.0 min.", "r²SCAN single point, 2 runs (20 atoms): 12 s (54 k-points) and 14 s (72 k-points) on 4 vCPUs (AMD EPYC).", "Together these used 4.3 vCPU-hours.", "Its runs, timed or not, include those on the perfect crystal, but not any shared ones behind its element's energy."]}}